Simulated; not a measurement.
{"formula": "Sr3PtSn2", "space_group": "Pnma", "property": "plasma frequency and Fermi velocity", "method": {"name": "r²SCAN", "program": "The DFT code and BoltzTraP2 26.3.1", "known_error": "In our tests on 28 metals, its plasma frequencies missed the measured ones by 13% in the median and were mostly too high, most of all in the magnets Fe and FeSn, at 1.7 and 2.6 times the measured."}, "notes": ["BoltzTraP2 interpolated the bands from 336 irreducible k-points. The sums over the Fermi surface are at 300 K, without spin–orbit coupling. The plasma frequency is Drude's, unscreened. All electrons are taken to have one mean free path λ, which isn't calculated. Correlations that make electrons heavier are left out."], "values": {"plasma_frequency_eV": 2.19, "rms_fermi_velocity_1e5_m_per_s": 2.91, "resistivity_times_mean_free_path_1e-16_ohm_m2": 33.0, "lowest_plasma_frequency_eV": 0.98, "highest_plasma_frequency_eV": 3.42, "resistivity_times_mean_free_path_along_best_axis_1e-16_ohm_m2": 15.1, "resistivity_times_mean_free_path_along_worst_axis_1e-16_ohm_m2": 108}, "structure": {"cell": {"a": 13.022, "b": 4.714, "c": 12.882}, "sites": [["Sr", "4c", 0.0613, 0.25, 0.1194], ["Sr", "4c", 0.2155, 0.25, 0.7979], ["Sr", "4c", 0.3905, 0.25, 0.0504], ["Pt", "4c", 0.1223, 0.25, 0.3643], ["Sn", "4c", 0.2919, 0.25, 0.4893], ["Sn", "4c", 0.4701, 0.25, 0.8037]], "relaxed_in": "r²SCAN", "starting_structure": "a calculated one from the Alexandria database"}, "ground_state": {"method": "r²SCAN", "program": "dft", "energy_above_hull_meV_per_atom": 60, "magnetic_order": "none"}, "notes_on_the_results": {"notes": ["The plasma frequency is 3.42 eV along b, 1.31 along a and 0.98 along c, with a root mean square of 2.19. On their own k-mesh, these sums have 0.72 states per eV and atom at the Fermi level.", "The resistivity times λ is 15.1 × 10⁻¹⁶ Ω m² along b, 63.4 along a and 108 along c, with a harmonic mean of 33.0."]}, "run_times": {"this_property": ["r²SCAN single point with band energies, 7 runs (24 atoms, 81 k-points): from 33 s (bands at 24 k-points) to 2.9 min (bands at 320 k-points) on 16 vCPUs (Intel Xeon), summing to 13 min.", "BoltzTraP2, band interpolation and Boltzmann transport, 4 runs (24 atoms): from 2 s (13 bands, 24 irreducible k-points) to 3 s (13 bands, 336 irreducible k-points) on 4 vCPUs (AMD EPYC), summing to 9 s.", "Together these used 3.4 vCPU-hours."]}}